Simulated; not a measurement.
{"formula": "Sr8ZnIn2", "space_group": "C2/m", "property": "relaxed structure and formation energy", "method": {"name": "r²SCAN", "program": "dft", "known_error": "On alloys and other crystals with few anions or none in our tests, it missed measured formation enthalpies by 0.05 eV per atom and volumes by 1.5% on average. Its competing phases and elements may have used one too. Put on one zero, their energies agreed within 0.13 meV per atom in nine of ten, but about one magnetic run in fifty ended in another state."}, "notes": ["A learned potential took the relaxation's first steps, and DFT finished it. No distortion of lower symmetry was looked for, except any that an order of spins or orbitals brings, so the crystal may be unstable against one.", "The hull is built from a list of measured and predicted phases of these elements, in the same method. Most of those were relaxed by a learned potential and then loosely by DFT, which in a few left the potential's cell as it was.", "The states at the Fermi level are averaged over about 0.1 eV.", "A label such as Sr1 counts that element's sites, in the structure's order.", "The formation energy is relative to fcc Sr (ferromagnetic in r²SCAN, unlike the real metal; the moments lower that metal by about 8 meV per Sr atom), hcp Zn and tetragonal In.", "Our list of phases has no other structure of this formula, so none was compared.", "r²SCAN can give a metal moments that are too large, or that the real one lacks, and can choose the wrong order."], "caution": "Some of these results are doubtful; see the notes after them.", "structure": {"cell": {"a": 20.481, "b": 5.778, "c": 8.008, "beta": 108.94}, "sites": [["Sr", "4i", 0.0968, 0, 0.4385], ["Sr", "4i", 0.1632, 0, 0.9574], ["Sr", "4i", 0.2941, 0, 0.6953], ["Sr", "4i", 0.4717, 0, 0.2087], ["Zn", "2a", 0, 0, 0], ["In", "4i", 0.3185, 0, 0.2974]], "relaxed_in": "r²SCAN", "before_relaxation": {"source": "a calculated one from the Alexandria database", "space_group": "C2/m", "cell": {"a": 20.533, "b": 5.779, "c": 8.046, "beta": 108.67}, "sites": [["Sr", "4i", 0.0966, 0, 0.4428], ["Sr", "4i", 0.1636, 0, 0.9583], ["Sr", "4i", 0.2949, 0, 0.6946], ["Sr", "4i", 0.4714, 0, 0.2101], ["Zn", "2a", 0, 0, 0], ["In", "4i", 0.3179, 0, 0.2955]]}}, "values": {"formation_energy_eV_per_atom": -0.268, "energy_above_hull_meV_per_atom": 18, "cohesive_energy_eV_per_atom": 2.14, "band_gap_eV": 0.0, "states_at_fermi_level_per_eV_per_atom": 0.52, "unenhanced_sommerfeld_coefficient_mJ_per_K2_per_mol_of_atoms": 1.22, "density_g_per_cm3": 3.69, "volume_Å3_per_atom": 40.74, "magnetic_order": "antiferromagnetic", "kind_of_order_is_decided_in_this_method": false, "net_moment_μB_per_formula_unit": 0.0, "dimensions_of_bonding": 3, "is_polar": false, "nearest_neighbours_Å": {"Sr–In": 3.38, "Sr–Zn": 3.43}, "neighbours": {"Sr1": "1 Zn at 3.43 Å, 2 In at 3.67 Å and 10 Sr at 3.89 to 4.57 Å", "Sr2": "3 In (1 at 3.45 and 2 at 3.63 Å), 1 Zn at 3.47 Å and 6 Sr (3 at 3.91, 2 at 3.92 and 1 at 3.93 Å)", "Sr3": "3 In (1 at 3.38 and 2 at 3.71 Å) and 8 Sr at 3.89 to 4.21 Å", "Sr4": "1 In at 3.43 Å, 2 Zn at 3.48 Å and 10 Sr (5 at 3.88 to 3.92 and 5 at 4.43 to 4.60 Å)", "Zn": "8 Sr (2 at 3.43, 2 at 3.47 and 4 at 3.48 Å) [cube]", "In": "9 Sr at 3.38 to 3.71 Å"}, "lowest_mixture_of_other_formulas": [{"formula": "Sr28In11", "space_group": "Imm2", "share_of_atoms": 0.645, "formation_energy_eV_per_atom": -0.388, "structure_is_from": "the Materials Project"}, {"formula": "SrZn", "space_group": "Pnma", "share_of_atoms": 0.182, "formation_energy_eV_per_atom": -0.201, "structure_is_from": "the Materials Project"}, {"formula": "Sr", "share_of_atoms": 0.174}], "energy_above_that_mixture_meV_per_atom": 18}, "notes_on_the_results": {"notes": ["The relaxed crystal is itself among the listed phases, one from Alexandria.", "The magnetic order is undecided, since the lowest states are too close to rank with confidence."]}, "run_times": {"relaxation_and_ground_state": ["The learned potential PET-MAD, first guess at the structure, which DFT may not use (11 atoms): 13 s on 4 vCPUs (Intel Xeon).", "r²SCAN single point, 2 runs (11 atoms): 16 s (72 k-points, light settings) and 35 s (24 k-points, spin-polarised) on 4 vCPUs (AMD EPYC).", "r²SCAN single point, 7 runs (spin-polarised, light settings): from 19 s (11 atoms, 80 k-points) to 49 s (22 atoms, 36 k-points) on 16 vCPUs (AMD EPYC), summing to 3.6 min.", "r²SCAN relaxation, 3 runs (spin-polarised): from 55 s (11 atoms, 100 k-points, 5 steps) to 89 s (22 atoms, 100 k-points, 4 steps) on 16 vCPUs (AMD EPYC), summing to 3.4 min.", "r²SCAN single point with band energies (22 atoms, 100 k-points, bands at 96 k-points, spin-polarised): 2.3 min on 16 vCPUs (AMD EPYC).", "Together these used 2.5 vCPU-hours."]}}